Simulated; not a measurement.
{"formula": "Cs2NaLaF6", "space_group": "Fm-3m", "property": "Bader charges", "method": {"name": "r²SCAN, with Bader's analysis of the density", "program": "our DFT code", "known_error": "In our tests on over 100 crystals, our DFT code's and VASP's mean charges of an element differed by 0.01 e in the median, and by about 0.3 e at most, in perchlorates, where our DFT code's match a calculation with all the electrons."}, "notes": ["A Bader charge is not an oxidation state: in a salt it's usually smaller, and in an alloy it also counts how the atoms share the space.", "Our own script averages the atoms' charges, and gives any maximum of the density on a bond between two like atoms of a non-metal or metalloid to those atoms.", "The remaining notes are on the crystal's structure and ground state.", "The gap of a halide in r²SCAN is typically 25 to 35% too narrow, by our tests."], "values": {"mean_charges_e": {"Cs": 0.91, "Na": 0.91, "La": 2.28, "F": -0.84}, "mean_basin_volumes_Å3": {"Cs": 34.5, "Na": 8.1, "La": 18.2, "F": 17.1}}, "structure": {"cell": {"a": 9.247}, "sites": [["Cs", "8c", 0.25, 0.25, 0.25], ["Na", "4a", 0, 0, 0], ["La", "4b", 0.5, 0.5, 0.5], ["F", "24e", 0.2492, 0, 0]], "relaxed_in": "r²SCAN", "starting_structure": "a calculated one from the Alexandria database"}, "ground_state": {"method": "r²SCAN", "program": "our DFT code", "energy_above_hull_meV_per_atom": 21, "magnetic_order": "none"}, "run_times": {"this_property": ["Our DFT code, r²SCAN single point with Bader charges (10 atoms, 6×6×6 k-mesh): 3 s on 4 vCPUs (AMD EPYC)."]}}